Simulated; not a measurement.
{"pair": "N–Pd", "atomic_numbers": [7, 46], "series": ["Short-range repulsion between N and another atom", "Short-range repulsion between Pd and another atom"], "about": "The energy of two neutral atoms as they're pushed together, over that of the separate atoms in the same method. It sets how an ion scatters and slows in plasma etching, sputtering and implantation. Each value is that of the lowest electronic state found with the nuclei at rest. A real collision can be too fast to stay in that state, and can eject electrons, and in a solid the neighbours change the last few eV.", "method": "All-electron calculations in PySCF, spin-unrestricted, with scalar relativity (spin-free X2C), Gaussian nuclei, density fitting and no spin–orbit coupling. The basis is Dyall's uncontracted all-electron triple-zeta one, to which we added even-tempered diffuse functions, and d and f functions in its gaps. It has no counterpoise correction. Of the functionals, r²SCAN is the main one, and only ωB97M-V has a term for dispersion.", "search": "At each distance r²SCAN searched the spins and the numbers of filled σ, π, δ and φ orbitals, in the like double-zeta basis, with real orbitals and the symmetry C2v. It moved one electron at a time, tried the neighbouring distances' configurations and orbitals, and tried opposite spins on the two atoms. The other methods ranked up to twelve of its configurations within 2 eV of its lowest, in that basis. Its own lowest few and each of theirs were then run in the triple-zeta basis, where each method gives its lowest. They all start from r²SCAN's orbitals, so they can miss a state that it puts higher or lacks, as where Hartree–Fock would part the two spins further, or slide into another of the same symmetry. No solution's stability was tested, so one may be a saddle point, and too high. For each free atom, up to eight within 2 eV were run in every method. A d-block atom was also run from every high-spin filling of its s and d orbitals, and of their hybrids. Under about 100 eV, Hartree–Fock then made a like search of its own for the pair, and gives the lower of its two results. MP2 and CCSD(T) weren't run on that search's states.", "correlated_methods": "CCSD(T) is unrestricted MP2 in the triple-zeta basis, plus the difference between CCSD(T) and MP2 in the double-zeta one, without its highest empty orbitals. For the pair it's the lowest over the configurations that are lowest in r²SCAN, ωB97M-V or MP2. A run with an amplitude over 0.6 has broken down, and isn't counted, for the pair or for an atom. CCSD(T) also needs the same Hartree–Fock determinant in both bases. So under 100 eV it isn't given where a jump in the difference between their MP2 correlation energies suggests otherwise, as at about 0.2% of points. MP2 and CCSD(T) correlate the outer 23 of the 53 electrons, and are given only at distances where a gap still lies between those and the rest. In MP2 tests of four heavy pairs that freeze shallow shells, that raised the repulsion by up to 4% at 20 to 110 eV, and by up to 16% at a few eV.", "formulas": "ZBL, Kr–C and Molière aren't calculations of this pair. They're the general screened Coulomb formulas that simulators of sputtering and implantation use, with the last two on Firsov's screening length, as in SDTrimSP's manual (Mutzke et al., report IPP 2019-02).", "numerical_checks": "A sample of 89 pairs was searched again, about twice as widely. Atoms with open d shells are the hardest to search, and there is one such atom in 39 of those pairs, and two in 14. Of the sample's 1845 distances, the second search was over 0.05 eV lower at 5 (at worst by 0.08 eV, for Mg–La at 2.2 Å, or 4% of its energy of 2.11 eV), and the first at 4 (at worst by 0.12 eV, for Br–Zr at 2 Å, or 7.1% of its energy of -1.67 eV). At 24 test geometries of 12 pairs, a much finer grid, exact integrals on the same density, and dropping fewer nearly dependent functions each moved r²SCAN's repulsion by at most 0.004 eV, and at most 0.7%.", "lab_check": "This sort of pair hasn't been checked against measurements, which we have only for pairs of noble gases. Pairs of noble gases missed our check against 26 curves of 14 pairs, which were fitted to the scattering of fast beams between 1954 and 1974, and mostly come from one review (Leonas, Sov. Phys. Usp. 15, 266 (1973)). At the middles of those curves, from 0.4 to 78 eV, r²SCAN's closest approach is off by a mean 5.4% (the mark was 5%, the signed mean is +3.7% and the worst 13%), CCSD(T)'s by 5.4% and the ZBL formula's by 9.7%. In its changes between pairs, of a mean 0.61 Å, r²SCAN is off by 21% (the mark was a third), with the right sign in 219 of the 222 over 0.1 Å.", "free_atoms_in_r²SCAN": {"N": {"spin": 3, "highest_filled_level_eV": -8.89}, "Pd": {"spin": 0, "highest_filled_level_eV": -4.03, "spin_in_other_methods": {"Hartree–Fock": 2}}}, "energies_eV": [{"distance_Å": 0.15, "r²SCAN": 10555.2, "LDA": 10545.5, "PBE0": 10553.1, "ωB97M-V": 10555.8, "Hartree–Fock": 10557.9, "MP2": 10556.3, "CCSD(T)": 10556.3, "ZBL": 10703.1, "Kr–C": 10532.5, "Molière": 10108.5}, {"distance_Å": 0.2, "r²SCAN": 6185.5, "LDA": 6176.5, "PBE0": 6185.0, "ωB97M-V": 6187.4, "Hartree–Fock": 6193.0, "MP2": 6191.8, "CCSD(T)": 6191.8, "ZBL": 6147.5, "Kr–C": 6073.1, "Molière": 5877.8}, {"distance_Å": 0.25, "r²SCAN": 3868.7, "LDA": 3861.4, "PBE0": 3868.2, "ωB97M-V": 3870.1, "Hartree–Fock": 3873.7, "MP2": 3873.0, "CCSD(T)": 3872.9, "ZBL": 3834.9, "Kr–C": 3820.0, "Molière": 3762.8}, {"distance_Å": 0.3, "r²SCAN": 2523.8, "LDA": 2517.7, "PBE0": 2523.3, "ωB97M-V": 2524.9, "Hartree–Fock": 2527.1, "MP2": 2526.5, "CCSD(T)": 2526.3, "ZBL": 2529.0, "Kr–C": 2541.8, "Molière": 2570.7}, {"distance_Å": 0.35, "r²SCAN": 1717.1, "LDA": 1711.6, "PBE0": 1716.8, "ωB97M-V": 1718.2, "Hartree–Fock": 1719.7, "MP2": 1719.1, "CCSD(T)": 1719.0, "ZBL": 1737.6, "Kr–C": 1759.7, "Molière": 1838.7}, {"distance_Å": 0.4, "r²SCAN": 1215.4, "LDA": 1210.4, "PBE0": 1215.2, "ωB97M-V": 1216.7, "Hartree–Fock": 1217.8, "MP2": 1217.2, "CCSD(T)": 1217.1, "ZBL": 1232.8, "Kr–C": 1255.3, "Molière": 1359.4}, {"distance_Å": 0.45, "r²SCAN": 888.1, "LDA": 883.6, "PBE0": 888.0, "ωB97M-V": 889.5, "Hartree–Fock": 890.5, "MP2": 890.0, "CCSD(T)": 889.8, "ZBL": 897.6, "Kr–C": 917.0, "Molière": 1029.8}, {"distance_Å": 0.5, "r²SCAN": 660.1, "LDA": 656.2, "PBE0": 660.1, "ωB97M-V": 661.5, "Hartree–Fock": 662.5, "MP2": 662.1, "CCSD(T)": 661.9, "ZBL": 667.7, "Kr–C": 683.1, "Molière": 794.4}, {"distance_Å": 0.6, "r²SCAN": 362.7, "LDA": 359.2, "PBE0": 362.4, "ωB97M-V": 363.4, "Hartree–Fock": 363.9, "MP2": 363.9, "CCSD(T)": 363.6, "ZBL": 388.6, "Kr–C": 397.5, "Molière": 491.4}, {"distance_Å": 0.7, "r²SCAN": 198.0, "LDA": 195.4, "PBE0": 197.8, "ωB97M-V": 198.6, "Hartree–Fock": 199.1, "MP2": 198.8, "CCSD(T)": 198.6, "ZBL": 238.2, "Kr–C": 243.1, "Molière": 314.8}, {"distance_Å": 0.8, "r²SCAN": 110.2, "LDA": 108.0, "PBE0": 110.1, "ωB97M-V": 110.7, "Hartree–Fock": 111.4, "MP2": 110.7, "CCSD(T)": 110.6, "ZBL": 151.7, "Kr–C": 154.5, "Molière": 206.5}, {"distance_Å": 0.9, "r²SCAN": 62.62, "LDA": 60.56, "PBE0": 62.63, "ωB97M-V": 63.1, "Hartree–Fock": 64.35, "MP2": 62.99, "CCSD(T)": 63.04, "ZBL": 99.55, "Kr–C": 101.1, "Molière": 137.8}, {"distance_Å": 1.0, "r²SCAN": 35.77, "LDA": 33.79, "PBE0": 35.9, "ωB97M-V": 36.34, "Hartree–Fock": 38.1, "MP2": 36.0, "CCSD(T)": 36.24, "ZBL": 66.89, "Kr–C": 67.77, "Molière": 93.17}, {"distance_Å": 1.1, "r²SCAN": 19.81, "LDA": 18.06, "PBE0": 20.18, "ωB97M-V": 20.67, "Hartree–Fock": 22.79, "MP2": 20.07, "CCSD(T)": 20.46, "ZBL": 45.85, "Kr–C": 46.25, "Molière": 63.64}, {"distance_Å": 1.2, "r²SCAN": 10.11, "LDA": 8.618, "PBE0": 10.55, "ωB97M-V": 11.1, "Hartree–Fock": 13.58, "MP2": 10.35, "CCSD(T)": 10.97, "ZBL": 31.97, "Kr–C": 32.02, "Molière": 43.83}, {"distance_Å": 1.3, "r²SCAN": 4.234, "LDA": 2.935, "PBE0": 4.74, "ωB97M-V": 5.299, "Hartree–Fock": 8.04, "MP2": 4.395, "CCSD(T)": 5.11, "ZBL": 22.63, "Kr–C": 22.42, "Molière": 30.4}, {"distance_Å": 1.4, "r²SCAN": 0.776, "LDA": -0.47, "PBE0": 1.329, "ωB97M-V": 1.884, "Hartree–Fock": 4.76, "MP2": 1.17, "CCSD(T)": 1.634, "ZBL": 16.25, "Kr–C": 15.84, "Molière": 21.21}, {"distance_Å": 1.5, "r²SCAN": -1.15, "LDA": -2.34, "PBE0": -0.577, "ωB97M-V": -0.049, "Hartree–Fock": 2.779, "MP2": -0.542, "CCSD(T)": -0.319, "ZBL": 11.82, "Kr–C": 11.28, "Molière": 14.88}, {"distance_Å": 1.6, "r²SCAN": -2.125, "LDA": -3.249, "PBE0": -1.559, "ωB97M-V": -1.073, "Hartree–Fock": 1.548, "MP2": -1.308, "CCSD(T)": -1.32, "ZBL": 8.698, "Kr–C": 8.081, "Molière": 10.48}], "closest_approach": {"about": "The turning point of a head-on collision with that energy in the centre-of-mass frame, by interpolating each method's energies.", "values": [{"energy_eV": 1, "distance_Å": {"r²SCAN": 1.391, "LDA": 1.35, "PBE0": 1.414, "ωB97M-V": 1.438, "MP2": 1.408, "CCSD(T)": 1.426, "ZBL": 2.418, "Kr–C": 2.256, "Molière": 2.296}, "formulas'_errors_in_%_of_r²SCAN's_distance": {"ZBL": 73.8, "Kr–C": 62.1, "Molière": 65.0}, "of_the_methods_but_Hartree–Fock": {"spread_in_%_of_r²SCAN's_distance": 6.4, "against_ZBL": "all stop the atoms closer together"}}, {"energy_eV": 3, "distance_Å": {"r²SCAN": 1.33, "LDA": 1.298, "PBE0": 1.344, "ωB97M-V": 1.361, "Hartree–Fock": 1.486, "MP2": 1.336, "CCSD(T)": 1.354, "ZBL": 1.977, "Kr–C": 1.906, "Molière": 1.966}, "formulas'_errors_in_%_of_r²SCAN's_distance": {"ZBL": 48.7, "Kr–C": 43.3, "Molière": 47.8}, "of_the_methods_but_Hartree–Fock": {"spread_in_%_of_r²SCAN's_distance": 4.7, "against_ZBL": "all stop the atoms closer together"}}, {"energy_eV": 10, "distance_Å": {"r²SCAN": 1.201, "LDA": 1.182, "PBE0": 1.208, "ωB97M-V": 1.215, "Hartree–Fock": 1.258, "MP2": 1.205, "CCSD(T)": 1.214, "ZBL": 1.554, "Kr–C": 1.536, "Molière": 1.613}, "formulas'_errors_in_%_of_r²SCAN's_distance": {"ZBL": 29.3, "Kr–C": 27.8, "Molière": 34.3}, "of_the_methods_but_Hartree–Fock": {"spread_in_%_of_r²SCAN's_distance": 2.8, "against_ZBL": "all stop the atoms closer together"}}, {"energy_eV": 30, "distance_Å": {"r²SCAN": 1.031, "LDA": 1.02, "PBE0": 1.032, "ωB97M-V": 1.035, "Hartree–Fock": 1.046, "MP2": 1.032, "CCSD(T)": 1.034, "ZBL": 1.218, "Kr–C": 1.218, "Molière": 1.304}, "formulas'_errors_in_%_of_r²SCAN's_distance": {"ZBL": 18.2, "Kr–C": 18.2, "Molière": 26.5}, "of_the_methods_but_Hartree–Fock": {"spread_in_%_of_r²SCAN's_distance": 1.4, "against_ZBL": "all stop the atoms closer together"}}, {"energy_eV": 100, "distance_Å": {"r²SCAN": 0.817, "LDA": 0.813, "PBE0": 0.817, "ωB97M-V": 0.818, "Hartree–Fock": 0.819, "MP2": 0.818, "CCSD(T)": 0.818, "ZBL": 0.899, "Kr–C": 0.903, "Molière": 0.982}, "formulas'_errors_in_%_of_r²SCAN's_distance": {"ZBL": 10.0, "Kr–C": 10.5, "Molière": 20.2}, "of_the_methods_but_Hartree–Fock": {"spread_in_%_of_r²SCAN's_distance": 0.6, "against_ZBL": "all stop the atoms closer together"}}, {"energy_eV": 300, "distance_Å": {"r²SCAN": 0.631, "LDA": 0.63, "PBE0": 0.631, "ωB97M-V": 0.632, "Hartree–Fock": 0.632, "MP2": 0.632, "CCSD(T)": 0.632, "ZBL": 0.652, "Kr–C": 0.656, "Molière": 0.711}, "formulas'_errors_in_%_of_r²SCAN's_distance": {"ZBL": 3.2, "Kr–C": 3.9, "Molière": 12.6}, "of_the_methods_but_Hartree–Fock": {"spread_in_%_of_r²SCAN's_distance": 0.4, "against_ZBL": "all stop the atoms closer together"}}, {"energy_eV": 1000, "distance_Å": {"r²SCAN": 0.4307, "LDA": 0.4299, "PBE0": 0.4306, "ωB97M-V": 0.4309, "Hartree–Fock": 0.431, "MP2": 0.431, "CCSD(T)": 0.4309, "ZBL": 0.4326, "Kr–C": 0.4359, "Molière": 0.4555}, "formulas'_errors_in_%_of_r²SCAN's_distance": {"ZBL": 0.4, "Kr–C": 1.2, "Molière": 5.8}, "of_the_methods_but_Hartree–Fock": {"spread_in_%_of_r²SCAN's_distance": 0.2, "against_ZBL": "all stop the atoms closer together"}}, {"energy_eV": 3000, "distance_Å": {"r²SCAN": 0.2792, "LDA": 0.2789, "PBE0": 0.2791, "ωB97M-V": 0.2792, "Hartree–Fock": 0.2793, "MP2": 0.2793, "CCSD(T)": 0.2793, "ZBL": 0.2788, "Kr–C": 0.279, "Molière": 0.2789}, "formulas'_errors_in_%_of_r²SCAN's_distance": {"ZBL": -0.1, "Kr–C": -0.1, "Molière": -0.1}, "of_the_methods_but_Hartree–Fock": {"spread_in_%_of_r²SCAN's_distance": 0.1, "against_ZBL": "all stop the atoms farther apart"}}]}, "momentum_transfer_cross_section": {"about": "The classical scattering integral of 1 − cos θ over the impact area, at that energy in the centre-of-mass frame, by our own quadrature. A calculated curve counts only where it's positive, so the pair's attraction is left out. The nuclear stopping is the energy that the moving atom loses to one at rest, integrated over the impact area, and so is that area times half its loss in a head-on collision. It's for the elements' mean masses, and leaves out electronic stopping.", "values": [{"energy_eV": 100, "area_Å²": {"r²SCAN": 2.46, "LDA": 2.43, "PBE0": 2.45, "ωB97M-V": 2.46, "MP2": 2.46, "CCSD(T)": 2.46, "ZBL": 3.08, "Kr–C": 3.11, "Molière": 3.64}, "formulas'_errors_in_%_of_r²SCAN's_area": {"ZBL": 25.3, "Kr–C": 26.4, "Molière": 48.2}, "nuclear_stopping": {"N on Pd": {"energy_in_the_laboratory_eV": 113, "eV_Å²": {"r²SCAN": 57.2, "ZBL": 71.6}}, "Pd on N": {"energy_in_the_laboratory_eV": 860, "eV_Å²": {"r²SCAN": 434.0, "ZBL": 544.0}}}}, {"energy_eV": 300, "area_Å²": {"r²SCAN": 1.51, "LDA": 1.5, "PBE0": 1.51, "ωB97M-V": 1.51, "MP2": 1.51, "CCSD(T)": 1.51, "ZBL": 1.68, "Kr–C": 1.7, "Molière": 2.02}, "formulas'_errors_in_%_of_r²SCAN's_area": {"ZBL": 11.5, "Kr–C": 12.9, "Molière": 33.9}, "nuclear_stopping": {"N on Pd": {"energy_in_the_laboratory_eV": 339, "eV_Å²": {"r²SCAN": 105.0, "ZBL": 117.0}}, "Pd on N": {"energy_in_the_laboratory_eV": 2579, "eV_Å²": {"r²SCAN": 800.0, "ZBL": 892.0}}}}, {"energy_eV": 1000, "area_Å²": {"r²SCAN": 0.771, "LDA": 0.769, "PBE0": 0.771, "ωB97M-V": 0.772, "MP2": 0.773, "CCSD(T)": 0.772, "ZBL": 0.78, "Kr–C": 0.793, "Molière": 0.901}, "formulas'_errors_in_%_of_r²SCAN's_area": {"ZBL": 1.1, "Kr–C": 2.8, "Molière": 16.8}, "nuclear_stopping": {"N on Pd": {"energy_in_the_laboratory_eV": 1132, "eV_Å²": {"r²SCAN": 179.0, "ZBL": 181.0}}, "Pd on N": {"energy_in_the_laboratory_eV": 8598, "eV_Å²": {"r²SCAN": 1360.0, "ZBL": 1380.0}}}}, {"energy_eV": 3000, "area_Å²": {"r²SCAN": 0.345, "LDA": 0.345, "PBE0": 0.345, "ωB97M-V": 0.345, "MP2": 0.346, "CCSD(T)": 0.346, "ZBL": 0.345, "Kr–C": 0.349, "Molière": 0.365}, "formulas'_errors_in_%_of_r²SCAN's_area": {"ZBL": 0.0, "Kr–C": 1.0, "Molière": 5.8}, "nuclear_stopping": {"N on Pd": {"energy_in_the_laboratory_eV": 3395, "eV_Å²": {"r²SCAN": 241.0, "ZBL": 241.0}}, "Pd on N": {"energy_in_the_laboratory_eV": 25793, "eV_Å²": {"r²SCAN": 1830.0, "ZBL": 1830.0}}}}]}, "electronic_states": {"about": "In r²SCAN. The screening is the energy as a share of the bare nuclei's repulsion. The spin is the excess of electrons with one spin over those with the other, or 2S. Where S² is well over S(S + 1), the determinant mixes several spin states, and its spin needn't be the true ground state's. Other methods' spins are given where their lowest configuration's differs. A dipole is positive if the second atom's end is. The next configuration's energy is over the lowest's, and is given only where one that was run lies within 1 eV. It has to differ in its numbers of σ, π, δ or φ electrons, or of doubly filled orbitals.", "values": [{"distance_Å": 0.15, "screening": 0.341, "electrons": "22 σ, 23 π, 8 δ", "spin": 1, "S²": 1.02, "highest_filled_level_eV": -5.69, "dipole_D": -0.2, "next_configuration_eV": 0.25, "starts_tried": 12}, {"distance_Å": 0.2, "screening": 0.267, "electrons": "23 σ, 22 π, 8 δ", "spin": 3, "S²": 3.75, "highest_filled_level_eV": -5.19, "dipole_D": 0.38, "next_configuration_eV": 0.85, "starts_tried": 11}, {"distance_Å": 0.25, "screening": 0.209, "electrons": "23 σ, 22 π, 8 δ", "spin": 3, "S²": 3.75, "highest_filled_level_eV": -5.26, "dipole_D": 0.65, "starts_tried": 11}, {"distance_Å": 0.3, "screening": 0.163, "electrons": "23 σ, 22 π, 8 δ", "spin": 3, "S²": 3.75, "highest_filled_level_eV": -5.41, "dipole_D": 0.69, "starts_tried": 11}, {"distance_Å": 0.35, "screening": 0.13, "electrons": "23 σ, 22 π, 8 δ", "spin": 3, "S²": 3.75, "highest_filled_level_eV": -5.35, "dipole_D": 0.4, "starts_tried": 11}, {"distance_Å": 0.4, "screening": 0.105, "electrons": "23 σ, 22 π, 8 δ", "spin": 3, "S²": 3.76, "highest_filled_level_eV": -5.21, "dipole_D": -0.13, "starts_tried": 11}, {"distance_Å": 0.45, "screening": 0.0862, "electrons": "23 σ, 22 π, 8 δ", "spin": 3, "S²": 3.76, "highest_filled_level_eV": -5.22, "dipole_D": -0.92, "starts_tried": 11}, {"distance_Å": 0.5, "screening": 0.0712, "electrons": "23 σ, 22 π, 8 δ", "spin": 3, "S²": 3.76, "highest_filled_level_eV": -4.97, "dipole_D": -1.52, "starts_tried": 12}, {"distance_Å": 0.6, "screening": 0.0469, "electrons": "24 σ, 21 π, 8 δ", "spin": 1, "S²": 0.77, "highest_filled_level_eV": -4.32, "dipole_D": -3.76, "spin_in_other_methods": {"Hartree–Fock": 3}, "next_configuration_eV": 0.12, "starts_tried": 11}, {"distance_Å": 0.7, "screening": 0.0299, "electrons": "24 σ, 21 π, 8 δ", "spin": 1, "S²": 0.76, "highest_filled_level_eV": -4.07, "dipole_D": -3.57, "spin_in_other_methods": {"Hartree–Fock": 3}, "next_configuration_eV": 0.37, "starts_tried": 11}, {"distance_Å": 0.8, "screening": 0.019, "electrons": "24 σ, 21 π, 8 δ", "spin": 1, "S²": 0.76, "highest_filled_level_eV": -4.03, "dipole_D": -3.45, "spin_in_other_methods": {"Hartree–Fock": 3}, "next_configuration_eV": 0.36, "starts_tried": 11}, {"distance_Å": 0.9, "screening": 0.0122, "electrons": "24 σ, 21 π, 8 δ", "spin": 1, "S²": 0.76, "highest_filled_level_eV": -4.12, "dipole_D": -3.15, "spin_in_other_methods": {"Hartree–Fock": 3}, "next_configuration_eV": 0.23, "starts_tried": 10}, {"distance_Å": 1.0, "screening": 0.00771, "electrons": "24 σ, 21 π, 8 δ", "spin": 1, "S²": 0.75, "highest_filled_level_eV": -4.36, "dipole_D": -2.61, "spin_in_other_methods": {"Hartree–Fock": 3}, "next_configuration_eV": 0.03, "starts_tried": 11}, {"distance_Å": 1.1, "screening": 0.0047, "electrons": "23 σ, 22 π, 8 δ", "spin": 3, "S²": 3.75, "highest_filled_level_eV": -4.59, "dipole_D": -0.48, "spin_in_other_methods": {"LDA": 1, "ωB97M-V": 1, "MP2": 1, "CCSD(T)": 1}, "next_configuration_eV": 0.17, "starts_tried": 11}, {"distance_Å": 1.2, "screening": 0.00262, "electrons": "23 σ, 22 π, 8 δ", "spin": 3, "S²": 3.76, "highest_filled_level_eV": -4.81, "dipole_D": 0.16, "spin_in_other_methods": {"LDA": 1, "MP2": 1, "CCSD(T)": 1}, "next_configuration_eV": 0.37, "starts_tried": 11}, {"distance_Å": 1.3, "screening": 0.00119, "electrons": "23 σ, 22 π, 8 δ", "spin": 3, "S²": 3.76, "highest_filled_level_eV": -5.06, "dipole_D": 0.83, "spin_in_other_methods": {"MP2": 1}, "next_configuration_eV": 0.53, "starts_tried": 12}, {"distance_Å": 1.4, "screening": 0.000234, "electrons": "23 σ, 22 π, 8 δ", "spin": 3, "S²": 3.76, "highest_filled_level_eV": -5.3, "dipole_D": 1.45, "next_configuration_eV": 0.66, "starts_tried": 12}, {"distance_Å": 1.5, "screening": -0.000372, "electrons": "23 σ, 22 π, 8 δ", "spin": 3, "S²": 3.76, "highest_filled_level_eV": -5.49, "dipole_D": 1.99, "next_configuration_eV": 0.75, "starts_tried": 14}, {"distance_Å": 1.6, "screening": -0.000733, "electrons": "23 σ, 22 π, 8 δ", "spin": 3, "S²": 3.77, "highest_filled_level_eV": -5.62, "dipole_D": 2.43, "next_configuration_eV": 0.84, "starts_tried": 17}]}, "convergence_with_the_basis": [{"distance_Å": 0.3, "r²SCAN_eV": {"double_zeta": 2533.8, "triple_zeta": 2523.8, "quadruple_zeta": 2522.8}, "triple_over_quadruple_in_%": 0.0}, {"distance_Å": 0.6, "r²SCAN_eV": {"double_zeta": 368.1, "triple_zeta": 362.7, "quadruple_zeta": 361.8}, "triple_over_quadruple_in_%": 0.2}, {"distance_Å": 1.0, "r²SCAN_eV": {"double_zeta": 37.3, "triple_zeta": 35.77, "quadruple_zeta": 35.58}, "triple_over_quadruple_in_%": 0.5}, {"distance_Å": 1.3, "r²SCAN_eV": {"double_zeta": 4.594, "triple_zeta": 4.234, "quadruple_zeta": 4.198}, "triple_over_quadruple_in_%": 0.8}], "against_VASP": {"about": "How close VASP's PAW files can come. These are other runs than those above: r²SCAN without spin and with Fermi smearing of 0.3 eV, for the pair and its atoms, so that both codes treat spin and occupations alike. The values are free energies. VASP had its PBE-made files, a cubic box of 11 Å and the stated cutoff. Its error is against PySCF with all electrons, and includes those of its frozen cores, its overlapping spheres, its cutoff and its box, and that of PySCF's basis. The box's reached 3.5% in tests with Cs, at 3 eV. VASP's error is given as a percentage only where the all-electron repulsion is over 3 eV. A null is a run that didn't converge or finish, as VASP's may not where its spheres overlap far.", "values": [{"distance_Å": 0.7, "all_electrons_eV": 195.0, "VASP_eV": {"N and Pd at 400 eV": 149.9, "N and Pd_pv at 400 eV": 230.2, "N_h_GW and Pd_sv_GW at 900 eV": 200.4}, "error_in_%": {"N and Pd at 400 eV": -23.1, "N and Pd_pv at 400 eV": 18.1, "N_h_GW and Pd_sv_GW at 900 eV": 2.8}}, {"distance_Å": 0.8, "all_electrons_eV": 107.1, "VASP_eV": {"N and Pd at 400 eV": 91.59, "N and Pd_pv at 400 eV": 135.5, "N_h_GW and Pd_sv_GW at 900 eV": 110.7}, "error_in_%": {"N and Pd at 400 eV": -14.5, "N and Pd_pv at 400 eV": 26.5, "N_h_GW and Pd_sv_GW at 900 eV": 3.3}}, {"distance_Å": 0.9, "all_electrons_eV": 59.49, "VASP_eV": {"N and Pd at 400 eV": 56.31, "N and Pd_pv at 400 eV": 78.17, "N_h_GW and Pd_sv_GW at 900 eV": 61.54}, "error_in_%": {"N and Pd at 400 eV": -5.3, "N and Pd_pv at 400 eV": 31.4, "N_h_GW and Pd_sv_GW at 900 eV": 3.4}}, {"distance_Å": 1.0, "all_electrons_eV": 32.62, "VASP_eV": {"N and Pd at 400 eV": 33.42, "N and Pd_pv at 400 eV": 43.59, "N_h_GW and Pd_sv_GW at 900 eV": 33.77}, "error_in_%": {"N and Pd at 400 eV": 2.5, "N and Pd_pv at 400 eV": 33.6, "N_h_GW and Pd_sv_GW at 900 eV": 3.5}}, {"distance_Å": 1.1, "all_electrons_eV": 16.82, "VASP_eV": {"N and Pd at 400 eV": 18.16, "N and Pd_pv at 400 eV": 22.66, "N_h_GW and Pd_sv_GW at 900 eV": 17.4}, "error_in_%": {"N and Pd at 400 eV": 7.9, "N and Pd_pv at 400 eV": 34.7, "N_h_GW and Pd_sv_GW at 900 eV": 3.4}}, {"distance_Å": 1.2, "all_electrons_eV": 7.306, "VASP_eV": {"N and Pd at 400 eV": 8.182, "N and Pd_pv at 400 eV": 10.14, "N_h_GW and Pd_sv_GW at 900 eV": 7.561}, "error_in_%": {"N and Pd at 400 eV": 12.0, "N and Pd_pv at 400 eV": 38.8, "N_h_GW and Pd_sv_GW at 900 eV": 3.5}}, {"distance_Å": 1.3, "all_electrons_eV": 1.571, "VASP_eV": {"N and Pd at 400 eV": 1.961, "N and Pd_pv at 400 eV": 2.846, "N_h_GW and Pd_sv_GW at 900 eV": 1.68}}, {"distance_Å": 1.4, "all_electrons_eV": -1.787, "VASP_eV": {"N and Pd at 400 eV": -1.672, "N and Pd_pv at 400 eV": -1.261, "N_h_GW and Pd_sv_GW at 900 eV": -1.741}}, {"distance_Å": 1.5, "all_electrons_eV": -3.63, "VASP_eV": {"N and Pd at 400 eV": -3.622, "N and Pd_pv at 400 eV": -3.435, "N_h_GW and Pd_sv_GW at 900 eV": -3.612}}, {"distance_Å": 1.6, "all_electrons_eV": -4.518, "VASP_eV": {"N and Pd at 400 eV": -4.543, "N and Pd_pv at 400 eV": -4.455, "N_h_GW and Pd_sv_GW at 900 eV": -4.512}}, {"distance_Å": 1.8, "all_electrons_eV": -4.76, "VASP_eV": {"N and Pd at 400 eV": -4.803, "N and Pd_pv at 400 eV": -4.758, "N_h_GW and Pd_sv_GW at 900 eV": -4.76}}, {"distance_Å": 2.0, "all_electrons_eV": -4.148, "VASP_eV": {"N and Pd at 400 eV": -4.193, "N and Pd_pv at 400 eV": -4.152, "N_h_GW and Pd_sv_GW at 900 eV": -4.149}}]}, "run_times": ["a free atom's levels in PySCF, in r²SCAN and then Hartree–Fock, to choose its frozen core, 2 runs (1 atoms): 2 to 4 s each on 16 vCPUs (AMD EPYC).", "all-electron runs of a free atom in PySCF: a search of its configurations in r²SCAN, and then LDA, PBE0, ωB97M-V, Hartree–Fock, MP2 and CCSD(T), 2 runs (1 atoms): 7 to 96 s each on 16 vCPUs (AMD EPYC).", "all-electron runs of the pair at each distance in PySCF: a search of its configurations in r²SCAN, and then LDA, PBE0, ωB97M-V, Hartree–Fock, MP2 and CCSD(T) (2 atoms): 1,371 s on 32 vCPUs (AMD EPYC).", "a search of the pair's configurations, in all-electron Hartree–Fock in PySCF (2 atoms): 241 s on 16 vCPUs (AMD EPYC).", "all-electron runs of a free atom in PySCF, from each high-spin filling of its s and d orbitals: r²SCAN, LDA, PBE0, ωB97M-V, Hartree–Fock, MP2 and CCSD(T) (1 atoms): 70 s on 16 vCPUs (AMD EPYC).", "all-electron r²SCAN single points without spin in PySCF, of the pair and its atoms (2 atoms): 67 s on 16 vCPUs (AMD EPYC)."]}